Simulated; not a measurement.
{"formula": "CaSc2Se4", "space_group": "P2/m", "property": "lattice thermal conductivity", "of": {"temperature_K": 300}, "method": {"name": "the phonons' Boltzmann equation with three-phonon, four-phonon and isotope scattering, and wave-like tunnelling between branches, on forces from r²SCAN+rVV10", "program": "The DFT code, phono3py 4.13 and FourPhonon 1.3, with our own scripts for the force constants", "known_error": "In our test of r²SCAN near 300 K on 44 crystals that are bonded in three dimensions, it lay typically 13% above single crystals' measured values and 50% above polycrystals', and one in ten was off by a factor of 2."}, "notes": ["The crystal is taken as perfectly ordered, and any mixing of its elements on one kind of site, as in a solid solution, would usually lower the conductivity, and greatly if their masses differ widely.", "The conductivity is a mean over directions, for the perfect lattice as it is at 0 K, whether or not that survives to this temperature.", "The force constants were fitted to the forces in 206 randomly displaced supercells, with Born charges found by perturbation theory with r²SCAN.", "The strongest bonds set the cubic forces' share, which says little of a loosely held atom.", "The carriers' medians are weighted by the heat that each mode carries, and that of the free path needn't be the product of the other two. These medians follow whichever modes still carry the heat, so more scattering can raise them.", "The carriers' speed along a direction is only its part that way, and the figures that name no direction are of the mean.", "Branches are counted from the lowest at each wavevector.", "The phonons' mesh has 1,683 wavevectors, and a listed mode's share of the heat is that of all its equivalent wavevectors together. The modes nearest Γ also stand for the longer waves that the mesh misses, so their shares, and those of the lowest frequencies, depend on the mesh.", "Tunnelling between branches is in the conductivity, and is left out of the shares of the heat and of the medians.", "An element's sites are numbered in the order in which the structure lists them.", "Wavevectors q are in the reciprocal axes of the conventional cell."], "caution": "The crystal's structure or ground state is in some doubt; see the notes after the results.", "structure": {"cell": {"a": 6.645, "b": 3.921, "c": 7.064, "beta": 107.6}, "sites": [["Ca", "1a", 0, 0, 0], ["Sc", "1f", 0, 0.5, 0.5], ["Sc", "1g", 0.5, 0, 0.5], ["Se", "2m", 0.242, 0, 0.7231], ["Se", "2n", 0.2637, 0.5, 0.2692]], "relaxed_in": "r²SCAN+rVV10", "starting_structure": "a calculated one, made by putting other elements into a structure from the Materials Project or the Crystallography Open Database and relaxing it with the learned potential PET-OMat"}, "values": {"conductivity_W_per_m_K": 5.9, "conductivity_by_axis_W_per_m_K": {"a": 6.3, "b": 7.8, "c": 4.2}, "principal_conductivities_W_per_m_K": [3.6, 6.4, 7.8], "isotopically_pure_conductivity_W_per_m_K": 6.1, "conductivity_in_100_nm_grains_W_per_m_K": 4.3, "conductivity_by_axis_within_one_100_nm_grain_W_per_m_K": {"a": 4.5, "b": 5.8, "c": 2.8}, "frequency_below_which_heat_is_carried_in_100_nm_grains_cm-1": {"50%": 83, "90%": 176}, "percent_of_heat_by_the_lowest_three_branches_in_100_nm_grains": 57, "lattice_thermal_diffusivity_mm2_per_s": 3.8, "isochoric_heat_capacity_MJ_per_m3_K": 1.56, "heat_carriers": {"median_free_path_nm": 22, "median_speed_km_per_s": 2.2, "median_lifetime_ps": 11, "percent_of_heat_capacity_that_carries_half_the_heat": 3.8}, "heat_carriers_along_the_best_direction": {"median_speed_km_per_s": 1.8, "median_lifetime_ps": 10, "percent_of_heat_capacity_that_carries_half_the_heat": 3.0}, "heat_carriers_along_the_worst_direction": {"median_speed_km_per_s": 1.4, "median_lifetime_ps": 13, "percent_of_heat_capacity_that_carries_half_the_heat": 1.2}, "frequency_below_which_heat_is_carried_cm-1": {"50%": 68, "90%": 155}, "percent_of_heat_by_frequency_cm-1": {"0 to 25": 13, "25 to 50": 22, "50 to 75": 21, "75 to 100": 16, "100 to 125": 10, "125 to 150": 7, "150 to 175": 4, "175 to 200": 2, "200 to 225": 2, "over 225": 4}, "percent_of_heat_by_branch": {"1": 23, "2": 20, "3": 25, "4": 6, "5": 6, "6": 2, "7 to 21": 19}, "modes_that_carry_the_most_heat": [{"branch": 3, "at": "q = (1/11, 0, 0)", "equivalent_wavevectors": 2, "frequency_cm-1": 23, "speed_km_per_s": 4.9, "lifetime_ps": 130, "percent_of_heat": 2.6}, {"branch": 3, "at": "q = (0, 1/17, 0)", "equivalent_wavevectors": 2, "frequency_cm-1": 26, "speed_km_per_s": 5.1, "lifetime_ps": 61, "percent_of_heat": 1.4}, {"branch": 1, "at": "q = (0, 1/17, 1/9)", "equivalent_wavevectors": 4, "frequency_cm-1": 20, "speed_km_per_s": 2.7, "lifetime_ps": 120, "percent_of_heat": 1.4}, {"branch": 2, "at": "q = (1/11, 0, −1/9)", "equivalent_wavevectors": 2, "frequency_cm-1": 16, "speed_km_per_s": 2.5, "lifetime_ps": 230, "percent_of_heat": 1.3}, {"branch": 3, "at": "q = (0, 0, 1/9)", "equivalent_wavevectors": 2, "frequency_cm-1": 23, "speed_km_per_s": 4.2, "lifetime_ps": 74, "percent_of_heat": 1.2}, {"branch": 1, "at": "q = (1/11, 0, −1/9)", "equivalent_wavevectors": 2, "frequency_cm-1": 16, "speed_km_per_s": 2.5, "lifetime_ps": 170, "percent_of_heat": 1.0}, {"branch": 3, "at": "q = (1/11, 1/17, 0)", "equivalent_wavevectors": 4, "frequency_cm-1": 35, "speed_km_per_s": 4.9, "lifetime_ps": 26, "percent_of_heat": 0.9}, {"branch": 3, "at": "q = (1/11, 1/17, −1/9)", "equivalent_wavevectors": 4, "frequency_cm-1": 38, "speed_km_per_s": 4.7, "lifetime_ps": 24, "percent_of_heat": 0.8}], "heat_capacity_weighted_anharmonic_linewidth_percent_of_frequency": 1.3, "cubic_forces_at_classical_thermal_displacements_percent_of_harmonic": 18, "four_phonon_percent_of_heat_carrying_phonons_scattering": 5, "tunnelling_percent_of_conductivity": 3}, "ground_state": {"method": "r²SCAN+rVV10", "program": "dft", "energy_above_hull_meV_per_atom": 13, "magnetic_order": "none"}, "notes_on_the_results": {"notes": ["The direction of the lowest principal value lies 9° from the normal to a and b.", "The conductivity would be 6% higher without four-phonon scattering, and unchanged in the relaxation-time approximation.", "Our own correction for the longest sound waves, which phono3py's mesh samples poorly, gives 7% of the conductivity.", "The grains' walls are taken to scatter every phonon. The conductivity in grains includes 0.18 W/(m K) of tunnelling, which was calculated again with the walls' scattering added to the modes' widths. The values by axis within one grain include tunnelling.", "By the fitted force constants, the lowest optical mode at Γ is 84 cm⁻¹, with 67% of its kinetic energy on Se (42% on Se1 and 25% on Se2), 18% on Sc and 15% on Ca; and the lowest mode of the waves that double the cell, at q = (1/2, 0, 1/2), is 39 cm⁻¹, with 60% of its kinetic energy on Se (45% on Se2 and 16% on Se1), 21% on Ca and 19% on Sc (19% on Sc2). Under 40 cm⁻¹ the fit can be off by tens of cm⁻¹, and can hide a weak instability. A mode can be low because its atoms are heavy, so these shares needn't show which atom is held most loosely.", "A separate calculation of its harmonic spectrum, by frozen waves, found no imaginary mode at its own wavevectors.", "The remaining notes are on the crystal's structure and ground state.", "Another structure of this formula, one built by analogy with a form of CaSc₂S₄, in space group Pnma, lies 6 meV per atom below the crystal.", "At its size, the gap in r²SCAN+rVV10 is typically 20 to 40% too narrow, by our tests, and can be under half the real one."]}, "run_times": {"this_property": ["Drawing of randomly displaced supercells: 1 s on 4 vCPUs (AMD EPYC).", "r²SCAN+rVV10 single point, 158 runs: from 5 s (28 atoms, 12 k-points) to 26 s (35 atoms, 32 k-points) on 16 vCPUs, summing to 29 min.", "r²SCAN+rVV10 single point, 52 runs: from 18 s (21 atoms, 10 k-points) to 28 s (28 atoms, 2×2×2 k-mesh) on 4 vCPUs (AMD EPYC), summing to 19 min.", "r²SCAN DFPT permittivity and Born charges with their ground state (7 atoms, 140 k-points, further k-points of its own for the field's response): 47 s on 16 vCPUs (Intel Xeon).", "phono3py and FourPhonon, phonon Boltzmann transport with three-phonon scattering and randomly sampled four-phonon processes, after a fit of force constants to given forces (7 atoms, 1,683 three-phonon q-points): 8.6 min on 16 vCPUs (AMD EPYC).", "Together these used 12 vCPU-hours."]}}